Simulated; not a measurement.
{"material": "amorphous Al₀.₉Hf₀.₁O₁.₅₅ on Si", "family": "amorphous insulators on silicon, germanium and other cubic channels", "design": {"channel": "Si", "host": "Al", "guest": "Hf", "share": 0.1, "nitrogen": 0}, "what": "one cell of amorphous Al₀.₉Hf₀.₁O₁.₅₅", "formula": "Al42Hf5O73", "method": "Quenched from the melt with the learned potential PET-MAD, which also gave the vibrations, and relaxed with its cell in r²SCAN (our DFT code). The gap with vibrations is from one snapshot, so its difference from the gap at rest is noisy. A gap is at Γ. It passes over one filled level for every 20 anions, and up to as many empty ones that are spread over fewer than ten atoms. Our DFT code is version 0.2.0, and VASP is version 6.6.1, in our patched build r10. PET-MAD gives forces in two ways, as the gradient of its energy and by a quicker direct prediction, which needn't agree with it. This cell was quenched with the gradient, and the glasses in the method's own check against measurements with the direct forces. The optical permittivity is from r²SCAN in VASP.", "check_against_measurements": {"summary": "This method failed its check, against internal photoemission from one group on 12 channels and photoemission from seven groups on silicon. Between channels, a change in the insulator's conduction edge over the channel's valence edge was 0.68 eV off (root mean square), where 0.5 was allowed and predicting no change gives 0.70. A change of insulator was 0.69 eV off for electrons, against 0.64, and 0.87 for holes, against 0.92. Without silica, both were about twice as far off as predicting no change. Against internal photoemission, the conduction edges of insulators other than silica lay 0.5 eV too low on silicon, on average, and 0.5 eV too high on germanium. Barriers for holes were 0.7 eV too high on average, and Al₂O₃'s and HfO₂'s on silicon 0.9 to 2.3 eV too high. Nine of the alloy channels weren't compared, SiGe among them. The channel's gap, which the barrier for electrons subtracts, is unchecked, as are the density, the permittivity and the bonds.", "properties": {}}, "caveats": ["By our own rule, a cell is partly crystallised if its cations' strongest Bragg peak is over half a perfect crystal's. Glassy ones have 0.15 to 0.4 of it, and some lie between.", "The hybrid's gaps of these glasses can miss those of real films by about 2 eV either way. Silica's is 9.9 eV against a measured 8.9 (Afanas'ev and Stesmans, 2000)."], "quench_ps": 13.8, "partly_crystallised": false, "density_g_cm3": 3.965, "optical_permittivity_zz": 2.941, "gap_ev": {"r2scan": 4.615, "hse06": 5.693, "dielectric_dependent_pbe0": 7.347, "dielectric_dependent_pbe0_with_vibrations": 6.929}, "cations": {"Al": {"anions_around": 4.667, "median_bond_angstrom": 1.818}, "Hf": {"anions_around": 6.2, "median_bond_angstrom": 2.107}}, "largest_force_left_ev_angstrom": 0.023, "structure_from_learned_potential": {"lattice_angstrom": [[11.058, 0.0, 0.0], [0.0, 11.058, 0.0], [0.0, 0.0, 11.058]], "sites_fractional": [["O", 0.6191, 0.8902, 0.0775], ["Al", 0.1024, 0.3148, 0.9248], ["Al", 0.6332, 0.975, 0.2164], ["Al", 0.3642, 0.014, 0.7875], ["Hf", 0.6183, 0.7698, 0.7472], ["O", 0.3747, 0.2842, 0.9387], ["O", 0.476, 0.4818, 0.349], ["O", 0.5968, 0.3538, 0.9542], ["O", 0.8051, 0.3289, 0.6483], ["Al", 0.8692, 0.1096, 0.3148], ["O", 0.3826, 0.8394, 0.0051], ["Al", 0.3566, 0.4365, 0.9867], ["O", 0.3473, 0.0519, 0.948], ["O", 0.4065, 0.4983, 0.5938], ["Al", 0.851, 0.154, 0.0867], ["Al", 0.4787, 0.9769, 0.0309], ["O", 0.1928, 0.334, 0.2715], ["Al", 0.8605, 0.6329, 0.9009], ["O", 0.1195, 0.3948, 0.6896], ["Al", 0.4299, 0.5765, 0.7325], ["O", 0.0027, 0.5782, 0.8281], ["O", 0.3714, 0.4478, 0.1444], ["O", 0.6074, 0.8498, 0.5781], ["O", 0.2568, 0.585, 0.7307], ["O", 0.9431, 0.5464, 0.5865], ["O", 0.9548, 0.1981, 0.2135], ["Al", 0.2461, 0.4697, 0.6078], ["O", 0.9779, 0.6519, 0.3831], ["Al", 0.1124, 0.9011, 0.6997], ["O", 0.3671, 0.198, 0.178], ["O", 0.2189, 0.6943, 0.9467], ["O", 0.7161, 0.697, 0.2147], ["Al", 0.8981, 0.6959, 0.6062], ["O", 0.3524, 0.716, 0.4171], ["O", 0.2046, 0.4427, 0.9314], ["O", 0.5676, 0.1252, 0.5516], ["O", 0.2301, 0.0008, 0.3015], ["O", 0.1171, 0.8966, 0.0417], ["Al", 0.5473, 0.5214, 0.5197], ["Al", 0.1144, 0.0139, 0.4232], ["O", 0.942, 0.7841, 0.2146], ["O", 0.6467, 0.9203, 0.3667], ["Al", 0.4202, 0.2144, 0.5671], ["Al", 0.9629, 0.8541, 0.0784], ["Al", 0.8992, 0.2652, 0.5351], ["O", 0.1294, 0.1834, 0.8269], ["Al", 0.8677, 0.2195, 0.7755], ["Al", 0.1597, 0.5754, 0.8566], ["Al", 0.1735, 0.3217, 0.4249], ["O", 0.9619, 0.1716, 0.6493], ["O", 0.6337, 0.6885, 0.9357], ["O", 0.011, 0.9615, 0.8106], ["O", 0.7424, 0.4746, 0.3051], ["Al", 0.9761, 0.4586, 0.7174], ["O", 0.7691, 0.4983, 0.8866], ["O", 0.987, 0.4593, 0.2749], ["Al", 0.9724, 0.8163, 0.3748], ["Al", 0.6115, 0.5756, 0.2704], ["O", 0.2774, 0.3082, 0.5621], ["O", 0.9051, 0.7821, 0.9468], ["O", 0.3342, 0.1186, 0.6746], ["O", 0.4402, 0.7316, 0.7713], ["Al", 0.6514, 0.2572, 0.6332], ["Al", 0.3082, 0.1798, 0.0371], ["O", 0.5863, 0.2982, 0.2428], ["Al", 0.3712, 0.0828, 0.302], ["Al", 0.5477, 0.9763, 0.4926], ["O", 0.4529, 0.5205, 0.8862], ["O", 0.7897, 0.3063, 0.075], ["O", 0.5725, 0.1056, 0.9475], ["O", 0.4041, 0.2192, 0.3959], ["Hf", 0.8778, 0.5991, 0.2302], ["O", 0.0168, 0.3685, 0.0496], ["Al", 0.6818, 0.7832, 0.4483], ["O", 0.1366, 0.0062, 0.5911], ["Al", 0.6145, 0.5209, 0.9373], ["Al", 0.8922, 0.8507, 0.8], ["O", 0.6239, 0.5145, 0.1042], ["Hf", 0.35, 0.6081, 0.2826], ["Hf", 0.0588, 0.0574, 0.9559], ["O", 0.6197, 0.6386, 0.4287], ["O", 0.0115, 0.3526, 0.4737], ["Al", 0.6869, 0.3362, 0.3664], ["O", 0.0031, 0.7908, 0.6772], ["Al", 0.6113, 0.7301, 0.0926], ["Al", 0.5169, 0.2486, 0.8734], ["O", 0.5132, 0.9515, 0.7839], ["Al", 0.2384, 0.8012, 0.0718], ["O", 0.7996, 0.2204, 0.4147], ["Al", 0.0505, 0.3302, 0.2005], ["O", 0.7506, 0.0834, 0.2057], ["O", 0.2477, 0.7522, 0.2173], ["O", 0.1851, 0.4966, 0.4579], ["O", 0.9541, 0.9909, 0.3769], ["Al", 0.8761, 0.4145, 0.9871], ["O", 0.8978, 0.1537, 0.9253], ["O", 0.9463, 0.3532, 0.8399], ["Al", 0.2775, 0.8492, 0.3648], ["O", 0.9239, 0.0053, 0.0743], ["O", 0.5111, 0.2779, 0.7138], ["O", 0.7446, 0.9139, 0.8022], ["O", 0.8934, 0.5688, 0.0533], ["Al", 0.4165, 0.3292, 0.2629], ["O", 0.1238, 0.8461, 0.4242], ["O", 0.6169, 0.3687, 0.5086], ["Al", 0.0226, 0.5097, 0.4361], ["O", 0.589, 0.5988, 0.6718], ["O", 0.1306, 0.1697, 0.4527], ["Al", 0.6439, 0.356, 0.1066], ["O", 0.2541, 0.8932, 0.7794], ["O", 0.4056, 0.9645, 0.4253], ["O", 0.8076, 0.707, 0.745], ["Al", 0.3285, 0.7789, 0.8643], ["O", 0.492, 0.6778, 0.196], ["Hf", 0.1528, 0.1857, 0.6444], ["Al", 0.6473, 0.0345, 0.8232], ["O", 0.1524, 0.1942, 0.0425], ["O", 0.4783, 0.0106, 0.1934], ["O", 0.8371, 0.7863, 0.4863], ["O", 0.7159, 0.1597, 0.755]]}, "structure_after_r2scan": {"lattice_angstrom": [[11.06, -0.239, -0.062], [-0.239, 11.263, -0.099], [-0.062, -0.099, 10.743]], "sites_fractional": [["O", 0.6112, 0.8888, 0.0727], ["Al", 0.1035, 0.3152, 0.9311], ["Al", 0.6286, 0.9879, 0.2051], ["Al", 0.366, 0.9986, 0.7768], ["Hf", 0.6257, 0.7767, 0.7251], ["O", 0.3757, 0.2836, 0.9376], ["O", 0.4627, 0.474, 0.3486], ["O", 0.604, 0.3418, 0.9551], ["O", 0.8151, 0.33, 0.6566], ["Al", 0.8713, 0.1112, 0.3175], ["O", 0.3737, 0.8381, 0.9877], ["Al", 0.3548, 0.4353, 0.982], ["O", 0.3381, 0.0497, 0.939], ["O", 0.4077, 0.4914, 0.6046], ["Al", 0.8614, 0.1569, 0.0869], ["Al", 0.4689, 0.9704, 0.0211], ["O", 0.1996, 0.3411, 0.2853], ["Al", 0.8393, 0.6382, 0.9148], ["O", 0.1068, 0.4677, 0.7017], ["Al", 0.4483, 0.5776, 0.7408], ["O", 0.9818, 0.5815, 0.8466], ["O", 0.3517, 0.4547, 0.1427], ["O", 0.6035, 0.8439, 0.557], ["O", 0.2784, 0.6104, 0.7422], ["O", 0.9142, 0.5395, 0.5855], ["O", 0.9593, 0.2075, 0.2222], ["Al", 0.2462, 0.4846, 0.6181], ["O", 0.9791, 0.6603, 0.4127], ["Al", 0.1158, 0.8882, 0.6866], ["O", 0.3656, 0.2063, 0.1796], ["O", 0.2031, 0.6882, 0.9413], ["O", 0.7127, 0.7021, 0.2366], ["Al", 0.8916, 0.6915, 0.5823], ["O", 0.3517, 0.7302, 0.4182], ["O", 0.2082, 0.4402, 0.9173], ["O", 0.5714, 0.1247, 0.5436], ["O", 0.2311, 0.0087, 0.2915], ["O", 0.1184, 0.8969, 0.0414], ["Al", 0.5464, 0.5138, 0.5222], ["Al", 0.1151, 0.0173, 0.4097], ["O", 0.9436, 0.7783, 0.2176], ["O", 0.6418, 0.9239, 0.3515], ["Al", 0.4253, 0.2073, 0.5724], ["Al", 0.9648, 0.8567, 0.083], ["Al", 0.9066, 0.2657, 0.5404], ["O", 0.1304, 0.1905, 0.8265], ["Al", 0.8727, 0.2171, 0.7803], ["Al", 0.1446, 0.5652, 0.8407], ["Al", 0.1715, 0.3238, 0.4431], ["O", 0.9624, 0.1684, 0.6506], ["O", 0.6687, 0.6706, 0.9566], ["O", 0.0221, 0.9545, 0.8031], ["O", 0.745, 0.4775, 0.3197], ["Al", 0.9438, 0.4676, 0.7274], ["O", 0.773, 0.4881, 0.8813], ["O", 0.994, 0.4715, 0.287], ["Al", 0.9692, 0.8222, 0.3779], ["Al", 0.6053, 0.5617, 0.2701], ["O", 0.2542, 0.315, 0.5901], ["O", 0.8996, 0.7874, 0.9486], ["O", 0.3348, 0.1097, 0.6711], ["O", 0.4659, 0.7291, 0.7942], ["Al", 0.6567, 0.2557, 0.6339], ["Al", 0.308, 0.1779, 0.033], ["O", 0.6037, 0.2809, 0.2491], ["Al", 0.3732, 0.0916, 0.3], ["Al", 0.5507, 0.9747, 0.4838], ["O", 0.4661, 0.5129, 0.8913], ["O", 0.8014, 0.3045, 0.0713], ["O", 0.5664, 0.0984, 0.9422], ["O", 0.3865, 0.225, 0.4085], ["Hf", 0.876, 0.5992, 0.2475], ["O", 0.0277, 0.3811, 0.0587], ["Al", 0.6751, 0.7776, 0.4122], ["O", 0.1369, 0.999, 0.5819], ["Al", 0.6236, 0.5071, 0.9469], ["Al", 0.8941, 0.8455, 0.7933], ["O", 0.6258, 0.4942, 0.1162], ["Hf", 0.349, 0.6168, 0.2852], ["Hf", 0.065, 0.0537, 0.9563], ["O", 0.6055, 0.6325, 0.4266], ["O", 0.0183, 0.3584, 0.4855], ["Al", 0.6935, 0.3336, 0.3723], ["O", 0.0019, 0.7825, 0.6628], ["Al", 0.6181, 0.7343, 0.0997], ["Al", 0.5146, 0.2405, 0.8745], ["O", 0.5166, 0.9527, 0.764], ["Al", 0.2338, 0.7977, 0.0589], ["O", 0.8032, 0.2199, 0.4208], ["Al", 0.0526, 0.3419, 0.2123], ["O", 0.7557, 0.0862, 0.1987], ["O", 0.2544, 0.7549, 0.2102], ["O", 0.1907, 0.5065, 0.4635], ["O", 0.9526, 0.9918, 0.3724], ["Al", 0.8861, 0.4211, 0.9895], ["O", 0.9067, 0.1459, 0.9251], ["O", 0.9539, 0.3499, 0.8453], ["Al", 0.279, 0.8573, 0.3563], ["O", 0.9355, 0.008, 0.0834], ["O", 0.5139, 0.2705, 0.7123], ["O", 0.7493, 0.9177, 0.7969], ["O", 0.8818, 0.5676, 0.0685], ["Al", 0.3716, 0.3422, 0.2678], ["O", 0.1247, 0.8532, 0.4108], ["O", 0.6206, 0.3681, 0.5148], ["Al", 0.0263, 0.5155, 0.4538], ["O", 0.5955, 0.5981, 0.6687], ["O", 0.1215, 0.1711, 0.4504], ["Al", 0.6531, 0.3392, 0.1112], ["O", 0.2611, 0.8734, 0.7561], ["O", 0.4059, 0.9708, 0.4173], ["O", 0.8032, 0.7131, 0.7325], ["Al", 0.3191, 0.7512, 0.8416], ["O", 0.4952, 0.6689, 0.1898], ["Hf", 0.1535, 0.1658, 0.6453], ["Al", 0.6498, 0.0325, 0.818], ["O", 0.1529, 0.1964, 0.0464], ["O", 0.4746, 0.0207, 0.1827], ["O", 0.8261, 0.7913, 0.4713], ["O", 0.7192, 0.1593, 0.7544]]}, "run_times": ["r²SCAN and HSE06 on the channel's crystal in our DFT code (8 atoms): 26 s on 16 vCPUs (Intel Xeon).", "melt and quench of the insulator on the channel with PET-MAD, 10 runs (234 atoms): 991 to 3,363 s each on 16 vCPUs (AMD EPYC).", "r²SCAN relaxation of the stack in our DFT code, 10 runs (234 atoms): 95 to 232 s each on 16 vCPUs (AMD EPYC, Intel Xeon).", "melt, quench and vibrations of the glass with PET-MAD, on its energy's gradient, 6 runs (120 atoms): 5,559 to 5,728 s each on 4 vCPUs (AMD EPYC).", "r²SCAN relaxation of the glass in our DFT code, 6 runs (120 atoms): 136 to 316 s each on 16 vCPUs (AMD EPYC, Intel Xeon).", "levels of the glass in our DFT code, once with HSE06 and twice with dielectric-dependent PBE0, 6 runs (120 atoms): 265 to 451 s each on 16 vCPUs (AMD EPYC, Intel Xeon)."]}